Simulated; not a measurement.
{"formula": "La6CO2N2", "space_group": "C2/m", "property": "magnetic ground state among collinear orders", "method": {"name": "r²SCAN", "program": "dft", "known_error": "On metals with no moment on V to Ni or in an f shell in our tests, it told rightly whether a magnet has a net moment or is an antiferromagnet in 4 of 7, gave moments to 7 of 18 that have no magnetic order, and made weak magnets' moments several times too large. Its competing phases and elements may have used any of our builds. Put on one zero, their energies agreed within 0.13 meV per atom in nine of ten, but about one magnetic run in fifty ended in another state."}, "notes": ["The moments are spins alone, and a site's is that within a sphere whose radius is about 0.4 of its atom's shortest bond.", "A label such as La1 counts that element's sites, in the structure's order.", "The polarisation is averaged over about 0.1 eV.", "r²SCAN can give a metal moments that are too large, or that the real one lacks, and can choose the wrong order."], "caution": "Some of these results are doubtful; see the notes after them.", "structure": {"cell": {"a": 6.464, "b": 11.246, "c": 6.468, "beta": 109.4}, "sites": [["La", "4i", 0.2432, 0, 0.7636], ["La", "8j", 0.2403, 0.1755, 0.2419], ["C", "2a", 0, 0, 0], ["O", "4h", 0, 0.1619, 0.5], ["N", "4g", 0, 0.3284, 0]], "relaxed_in": "r²SCAN", "starting_structure": "a calculated one from the Alexandria database"}, "values": {"magnetic_order": "ferromagnetic", "kind_of_order_is_decided_in_this_method": false, "net_moment_μB_per_formula_unit": 1.21, "magnetisation_T": 0.063, "site_moments_μB": {"La1": 0.04, "La2": 0.04}, "spin_polarisation_at_fermi_level_percent": 3, "list_of_orders": [{"order": "parallel spins", "energy_meV_per_magnetic_atom": 0}, {"order": "no moments", "energy_meV_per_magnetic_atom": 26}]}, "ground_state": {"method": "r²SCAN", "program": "dft", "energy_above_hull_meV_per_atom": 39}, "notes_on_the_results": {"notes": ["By their coarse meshes of k-points, the list's energies can be several meV off.", "The magnetic order is undecided, since a rougher run with opposed spins, which are slight within the atomic spheres, ended near or below parallel spins and wasn't followed up. The values are for the lowest of the other states. The pairs that O or N bridges at over 140° are La–N–La at 5.16 Å (176°) and 5.30 Å (178°); and La–O–La at 5.26 Å (173°) and 5.29 Å (177°).", "No state is clearly lower than this one, of those found from seven collinear starts. The list's distances and energies, per La, are from rougher runs with fewer k-points, on the structure relaxed from parallel spins. With the two compared states relaxed and with the full k-points, the best other state lies 27 meV per La higher. Most of the moment lies outside the spheres of the atoms that count as magnetic, so these energies aren't couplings between those atoms' spins. One rougher run, whose opposed spins are slight within the atomic spheres, ended 0.4 meV per La below parallel spins, and isn't counted among the other states. So parallel spins may lead by less or not at all."]}}